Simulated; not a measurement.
{"formula": "SrPdAl4", "space_group": "Pmma", "property": "relaxed structure and formation energy", "method": {"name": "r²SCAN", "program": "dft", "known_error": "On alloys and other crystals with few anions or none in our tests, it missed measured formation enthalpies by 0.05 eV per atom and volumes by 1.5% on average. Its competing phases and elements may have used any of our builds. Put on one zero, their energies agreed within 0.13 meV per atom in nine of ten, but about one magnetic run in fifty ended in another state."}, "notes": ["A learned potential took the relaxation's first steps, and DFT finished it. No distortion of lower symmetry was looked for, except any that an order of spins or orbitals brings, so the crystal may be unstable against one.", "The hull is built from a list of measured and predicted phases of these elements, in the same method. Most of those were relaxed by a learned potential and then loosely by DFT, which in a few left the potential's cell as it was.", "In our tests the cohesive energies of 22 transition metals missed by 0.4 eV per atom on average, and a compound carries its elements' errors in proportion.", "The states at the Fermi level are averaged over about 0.1 eV.", "A label such as Al1 counts that element's sites, in the structure's order.", "The formation energy is relative to fcc Sr (ferromagnetic in r²SCAN, unlike the real metal; the moments lower that metal by about 8 meV per Sr atom), fcc Pd (ferromagnetic in r²SCAN, unlike the real metal; the moments lower that metal by about 10 meV per Pd atom) and fcc Al."], "structure": {"cell": {"a": 7.842, "b": 4.15, "c": 7.429}, "sites": [["Sr", "2e", 0.25, 0, 0.3987], ["Pd", "2e", 0.25, 0, 0.8181], ["Al", "2a", 0, 0, 0], ["Al", "2f", 0.25, 0.5, 0.0572], ["Al", "4j", 0.0622, 0.5, 0.7271]], "relaxed_in": "r²SCAN", "before_relaxation": {"source": "a calculated one from the Alexandria database", "space_group": "Pmma", "cell": {"a": 7.9, "b": 4.157, "c": 7.425}, "sites": [["Sr", "2e", 0.25, 0, 0.395], ["Pd", "2e", 0.25, 0, 0.8149], ["Al", "2a", 0, 0, 0], ["Al", "2f", 0.25, 0.5, 0.057], ["Al", "4j", 0.0596, 0.5, 0.7208]]}}, "values": {"formation_energy_eV_per_atom": -0.483, "energy_above_hull_meV_per_atom": 45, "cohesive_energy_eV_per_atom": 3.86, "band_gap_eV": 0.0, "states_at_fermi_level_per_eV_per_atom": 0.28, "unenhanced_sommerfeld_coefficient_mJ_per_K2_per_mol_of_atoms": 0.67, "density_g_per_cm3": 4.15, "volume_Å3_per_atom": 20.15, "magnetic_order": "none", "dimensions_of_bonding": 3, "is_polar": false, "nearest_neighbours_Å": {"Pd–Al": 2.38, "Sr–Pd": 3.12}, "neighbours": {"Sr": "1 Pd at 3.12 Å and 12 Al at 3.28 to 3.55 Å", "Pd": "8 Al (2 at 2.38, 4 at 2.63 and 2 at 2.73 Å) and 1 Sr at 3.12 Å", "Al1": "2 Pd at 2.38 Å (180° apart), 8 Al (4 at 2.89 and 4 at 2.94 Å) and 2 Sr at 3.55 Å", "Al2": "2 Pd at 2.73 Å, 8 Al (2 at 2.86, 4 at 2.89 and 2 at 2.93 Å) and 2 Sr at 3.28 Å [distorted cuboctahedron]", "Al3": "2 Pd at 2.63 Å, 5 Al (1 at 2.86, 1 at 2.93 and 3 at 2.94 Å) and 4 Sr (2 at 3.34 and 2 at 3.53 Å) [1 more Al at 3.51 Å]"}, "lowest_mixture_of_other_formulas": [{"formula": "SrPd2Al5", "space_group": "Immm", "share_of_atoms": 0.667, "formation_energy_eV_per_atom": -0.655, "structure_is_from": "OQMD"}, {"formula": "SrAl4", "space_group": "I4/mmm", "share_of_atoms": 0.208, "formation_energy_eV_per_atom": -0.26, "structure_is_from": "the Materials Project"}, {"formula": "SrAl2", "space_group": "Imma", "share_of_atoms": 0.125, "formation_energy_eV_per_atom": -0.3, "structure_is_from": "the Materials Project"}], "energy_above_that_mixture_meV_per_atom": 45}, "notes_on_the_results": {"notes": ["Another structure of this formula, one built by analogy with a form of SrPdIn₄, in space group Cmcm, lies 22 meV per atom above the crystal.", "No moments survive from a start with parallel spins.", "Its electrons could fill whole bands, but these overlap the next by at least 1.18 eV."]}, "run_times": {"relaxation_and_ground_state": ["The learned potential PET-MAD, first guess at the structure, which DFT may not use (12 atoms): 13 s on 4 vCPUs (AMD EPYC).", "r²SCAN single point, 4 runs (12 atoms): from 9 s (144 k-points, light settings) to 19 s (360 k-points) on 4 vCPUs (AMD EPYC), summing to 52 s.", "r²SCAN relaxation, 2 runs (12 atoms): 9 s (168 k-points, 7 steps) and 10 s (360 k-points, 5 steps) on 16 vCPUs (AMD EPYC).", "r²SCAN single point with band energies (12 atoms, 192 k-points, bands at 190 k-points): 9 s on 16 vCPUs (AMD EPYC).", "Together these used 12 vCPU-minutes."]}}